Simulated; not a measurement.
{"formula": "MnS2", "space_group": "Pa-3", "property": "the elastic constants, and the bulk, shear and Young's moduli, in a hybrid", "method": {"name": "small strains in a hybrid, starting from the crystal as relaxed in HSEsol", "program": "dft", "run_in": "HSEsol", "as_run": ["The DFT code strained the relaxed crystal in HSEsol. Its stresses aren't corrected for its coarse k-mesh, since r²SCAN may not hold this insulator's state."], "in_general": "The crystal is strained slightly along each independent direction, in the hybrid that relaxed it and its own magnetic order. Each cell's atoms are relaxed on a coarse k-mesh, and r²SCAN's change of stress on a fine one corrects for that, except in a magnetic or correlated insulator, or where a strain nearly closes r²SCAN's gap. The moduli are Hill's means at 0 K. The DFT code relaxes the crystal and each strained cell's atoms, and gives the stresses. Our own scripts combine them and fit the constants."}, "caution": "Some of these results are doubtful; see the notes after them.", "values": {"bulk_modulus_in_GPa": 72, "shear_modulus_in_GPa": 39, "Young's_modulus_in_GPa": 100}, "structure": {"cell": {"a": 6.029}, "sites": [["Mn", "4a", 0, 0, 0], ["S", "8c", 0.4009, 0.4009, 0.4009]], "relaxed_in": "HSEsol", "starting_structure": "a measured one from the Crystallography Open Database"}, "notes_on_the_results": {"notes": ["The DFT code strained the relaxed crystal in HSEsol. Its stresses aren't corrected for its coarse k-mesh, since r²SCAN may not hold this insulator's state.", "Elastic constants in GPa (atoms relaxed under strains of about 1%, averaged over magnetic domains): C₁₁ = 131, C₁₂ = 42.4, C₄₄ = 36.4.", "A polycrystal, by Hill's mean: bulk modulus 71.8 GPa, shear modulus 39.3 GPa, Young's modulus 99.7 GPa, Poisson's ratio 0.27."]}, "run_times": {"this_calculation": ["HSEsol relaxation in a fixed cell for the elastic constants, 7 runs (24 atoms, 18 k-points, spin-polarised): from 8.6 min (3 steps) to 37 min (6 steps) on 16 vCPUs, summing to 2.6 h."]}}